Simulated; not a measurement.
{"formula": "C7H5FO3", "space_group": "P2_1/c", "property": "electric field gradients and quadrupole couplings", "method": {"name": "r²SCAN+rVV10", "program": "dft", "known_error": "In our tests on 74 crystals, 83 quadrupole couplings of various elements lay typically 10% from the measured ones, and within 25% four times in five, though small ones can be far off."}, "notes": ["The gradients are for atoms at rest. Vzz is the tensor's principal value of largest size. A coupling is the size of eQVzz/h, for the isotope's tabulated quadrupole moment Q (Stone, IAEA, INDC(NDS)-0833, 2021). A site's number counts its element's sites in the structure's order.", "Our tests had no ²H. Where water or a CH₃, NH₃ or NH₄ group turns, a measured coupling is an average, and can be far smaller.", "The remaining notes are on the crystal's structure and ground state.", "In a crystal of molecules, the gap in r²SCAN+rVV10 was typically 35 to 45% narrower than by G₀W₀ in our tests."], "structure": {"cell": {"a": 5.207, "b": 5.088, "c": 22.699, "beta": 101.76}, "sites": [["C", "4e", 0.0645, 0.2315, 0.062], ["C", "4e", 0.0768, 0.0262, 0.1074], ["C", "4e", 0.0809, 0.6256, 0.1928], ["C", "4e", 0.1338, 0.1514, 0.3539], ["C", "4e", 0.1384, 0.1498, 0.8965], ["C", "4e", 0.2886, -0.0114, 0.1558], ["C", "4e", 0.2956, 0.7054, 0.6983], ["H", "4e", 0.0823, 0.4723, 0.2261], ["H", "4e", 0.2287, -0.0153, 0.5317], ["H", "4e", 0.3018, 0.0222, 0.3588], ["H", "4e", 0.3222, -0.0277, 0.9642], ["H", "4e", 0.4651, 0.7228, 0.7345], ["O", "4e", 0.1367, 0.7411, 0.9782], ["O", "4e", 0.2697, 0.1173, 0.5648], ["O", "4e", 0.3506, 0.1311, 0.9406], ["F", "4e", 0.4962, 0.1505, 0.1626]], "relaxed_in": "r²SCAN+rVV10", "starting_structure": "a measured one from the Crystallography Open Database"}, "values": {"sites": {"C1": {"Vzz_1e21_V_per_m2": 3.39, "asymmetry": 0.76}, "C2": {"Vzz_1e21_V_per_m2": -0.48, "asymmetry": 0.45}, "C3": {"Vzz_1e21_V_per_m2": 3.53, "asymmetry": 0.1}, "C4": {"Vzz_1e21_V_per_m2": 1.93, "asymmetry": 0.36}, "C5": {"Vzz_1e21_V_per_m2": -3.42, "asymmetry": 0.4}, "C6": {"Vzz_1e21_V_per_m2": -4.43, "asymmetry": 0.7}, "C7": {"Vzz_1e21_V_per_m2": 1.58, "asymmetry": 0.27}, "H1": {"Vzz_1e21_V_per_m2": 2.83, "asymmetry": 0.05, "isotope": "2H", "quadrupole_coupling_size_MHz": 0.196, "highest_NQR_line_MHz": 0.149}, "H2": {"Vzz_1e21_V_per_m2": 2.76, "asymmetry": 0.13, "isotope": "2H", "quadrupole_coupling_size_MHz": 0.191, "highest_NQR_line_MHz": 0.149}, "H3": {"Vzz_1e21_V_per_m2": 2.85, "asymmetry": 0.07, "isotope": "2H", "quadrupole_coupling_size_MHz": 0.197, "highest_NQR_line_MHz": 0.151}, "H4": {"Vzz_1e21_V_per_m2": 2.73, "asymmetry": 0.21, "isotope": "2H", "quadrupole_coupling_size_MHz": 0.189, "highest_NQR_line_MHz": 0.151}, "H5": {"Vzz_1e21_V_per_m2": 2.95, "asymmetry": 0.09, "isotope": "2H", "quadrupole_coupling_size_MHz": 0.204, "highest_NQR_line_MHz": 0.157}, "O1": {"Vzz_1e21_V_per_m2": -11.8, "asymmetry": 0.67, "Vzz_axis": "at 89° to its shortest bond (to C)", "isotope": "17O", "quadrupole_coupling_size_MHz": 7.3, "highest_NQR_line_MHz": 2.04}, "O2": {"Vzz_1e21_V_per_m2": 13.0, "asymmetry": 0.2, "Vzz_axis": "at 45° to the line to its nearest atom, an H", "isotope": "17O", "quadrupole_coupling_size_MHz": 8.03, "highest_NQR_line_MHz": 2.39}, "O3": {"Vzz_1e21_V_per_m2": 13.7, "asymmetry": 0.51, "Vzz_axis": "at 54° to the line to its nearest atom, an H", "isotope": "17O", "quadrupole_coupling_size_MHz": 8.46, "highest_NQR_line_MHz": 2.43}, "F": {"Vzz_1e21_V_per_m2": 27.6, "asymmetry": 0.24}}}, "ground_state": {"method": "r²SCAN+rVV10", "program": "dft", "energy_above_hull_meV_per_atom": 215, "magnetic_order": "none"}, "notes_on_the_results": {"notes": ["By Löwdin's projections, O1's p orbital along the axis of Vzz holds 1.78 electrons, and the two across it 1.51 each on average; O2's p orbital along the axis of Vzz holds 1.35 electrons, and the two across it 1.72 each on average; O3's p orbital along the axis of Vzz holds 1.35 electrons, and the two across it 1.74 each on average. These counts move charge from anions to cations, so they compare only between sites with like neighbours, and to about 0.03 electron. In our tests such counts followed large changes of a gradient, but not always those of about 10%.", "The remaining notes are on the crystal's structure and ground state.", "Its volume ends 6% smaller than in the measured structure from which it began. The calculation leaves out thermal and zero-point expansion."]}, "run_times": {"this_property": ["r²SCAN+rVV10 single point with electric field gradients (64 atoms, 64 k-points): 27 s on 16 vCPUs (Intel Xeon).", "r²SCAN+rVV10 single point (64 atoms, 64 k-points): 43 s on 16 vCPUs (Intel Xeon).", "Together these used 19 vCPU-minutes."]}}